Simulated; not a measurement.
{"formula": "NiSbF", "space_group": "Pmmn", "property": "orbital make-up of the electronic states", "method": {"name": "r²SCAN, with Löwdin's projections of the states", "program": "our DFT code", "known_error": "In our tests on 61 crystals, our DFT code and VASP agreed within 0.05 eV on a centre and 1 point on a share nine times in ten, but another choice of orbitals often changes a share by 10 to 60% of itself, and typically moves a centre by 0.1 eV, or by 0.3 for an early metal's d and 0.7 for a metal's p."}, "notes": ["Our DFT code projects the states on free atoms' orbitals, made orthogonal by Löwdin's method, and our own script averages over energy, so counts and shares are approximate.", "A shell's centre is the mean energy of the middle 80% of its filled states, over all its element's atoms, and its marks are the means around their 10% and 90% points. Its count includes its share of the bonds, so a formally empty shell has one too.", "What a shell has below the lowest energy that is counted, as in the 2s bands of N, O and F, is left out, so its count can be short.", "Energies are from the Fermi level, and states are counted down to −12 eV, or −17 for Sb 5s. A shell may have gaps between its marks, so its centre is a mean and needn't be a level. Weight in a distant band can pull a mark far out, and the centre too.", "Densities of states are of both spins, and are converged to about 5%, except beside narrow peaks and in dips. Those at the Fermi level are averaged over about 0.1 eV, so beside a steep edge they take in its tail.", "The rest of the states lies in shells that aren't named, such as most elements' outer s, or in no orbital, as between the atoms. Most metals' empty p shells aren't projected on, so their neighbours' counts and shares take in part of that weight.", "These states are calculated without spin–orbit coupling, which would split Sb 5p.", "The remaining notes are on the crystal's structure and ground state.", "Without a U, r²SCAN can turn an insulating oxide or halide with moments into a metal."], "caution": "The crystal's structure or ground state is in some doubt; see the notes after the results.", "values": {"filled_shells": {"Ni 3d": {"electrons_per_atom": 8.8, "centre_eV": -1.65, "lower_mark_eV": -3.5, "upper_mark_eV": -0.8}, "Sb 5s": {"electrons_per_atom": 1.7, "centre_eV": -9.44, "lower_mark_eV": -11.7, "upper_mark_eV": -4.0}, "Sb 5p": {"electrons_per_atom": 2.9, "centre_eV": -3.84, "lower_mark_eV": -7.5, "upper_mark_eV": -0.8}, "F 2p": {"electrons_per_atom": 5.6, "centre_eV": -4.98, "lower_mark_eV": -7.2, "upper_mark_eV": -2.7}}, "states_at_the_fermi_level_per_eV_per_atom": 0.39, "mean_states_per_eV_per_atom_in_ranges_from_the_fermi_level": {"−1.5 to 0 eV": 1.21, "−0.3 to 0 eV": 0.39, "0 to 0.3 eV": 0.35, "0 to 1.5 eV": 0.27}, "shares_at_the_fermi_level_percent": {"Ni 3d": 57, "Sb 5p": 25, "Sb 5s": 5, "F 2p": 5, "the rest": 7}, "states_at_the_fermi_level_per_eV_per_atom_of_its_element": {"Ni 3d": 0.67, "Sb 5s": 0.062, "Sb 5p": 0.29, "F 2p": 0.06}}, "structure": {"origin_choice": 2, "cell": {"a": 3.136, "b": 4.179, "c": 6.724}, "sites": [["Ni", "2a", 0.25, 0.25, 0.2108], ["Sb", "2a", 0.25, 0.25, 0.8141], ["F", "2a", 0.25, 0.25, 0.4994]], "relaxed_in": "r²SCAN", "starting_structure": "a calculated one from the Open Quantum Materials Database"}, "ground_state": {"method": "r²SCAN", "program": "our DFT code", "energy_above_hull_meV_per_atom": 410, "magnetic_order": "ferromagnetic", "kind_of_order_is_decided_in_this_method": false}, "notes_on_the_results": {"notes": ["Within 1.5 eV of the Fermi level the density of states, per eV and atom and averaged over about 0.1 eV, is highest (2.89) at −1.40 eV. It stays above half of that from −1.78 to −1.07 eV, which reaches beyond those 1.5 eV. Within 1.5 eV of the Fermi level it is lowest (0.22) at +0.80 eV.", "The remaining notes are on the crystal's structure and ground state.", "The crystal's relaxation began in space group Pmn2_1 with 6 atoms in the primitive cell, and ended within 0.03 Å of the higher symmetry of space group Pmmn.", "The magnetic order is undecided, since the lowest states are too close to rank with confidence. DFT often gives a metal weak moments that the real one lacks, so this one's may not be real."]}, "run_times": {"this_property": ["Our DFT code, r²SCAN single point with density of states (6 atoms, 594 k-points, 3,360-point k-mesh for the density of states, spin-polarised): 41 s on 16 vCPUs (AMD EPYC)."]}}